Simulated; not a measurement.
{"formula": "C11H9BrN2O2", "space_group": "P-1", "property": "band gap", "method": {"name": "HSE06, without phonons or spin–orbit coupling, but for the values that name the coupling", "program": "dft", "known_error": ""}, "notes": ["Coordinates of k are in the reciprocal axes of the conventional cell."], "structure": {"cell": {"a": 5.205, "b": 10.125, "c": 11.05, "alpha": 70.28, "beta": 75.69, "gamma": 75.5}, "sites": [["C", "2i", 0.0008, 0.2071, 0.408], ["C", "2i", 0.0789, 0.5003, 0.7615], ["C", "2i", 0.0962, 0.4452, 0.3384], ["C", "2i", 0.1348, 0.3056, 0.4192], ["C", "2i", 0.2155, 0.9388, 0.1663], ["C", "2i", 0.2411, 0.0775, 0.0913], ["C", "2i", 0.3045, 0.2651, 0.5186], ["C", "2i", 0.354, 0.8652, 0.269], ["C", "2i", 0.4141, 0.1404, 0.1222], ["C", "2i", 0.4444, 0.9285, 0.7766], ["C", "2i", 0.4751, 0.0678, 0.7013], ["H", "2i", 0.0321, 0.5572, 0.1461], ["H", "2i", 0.0831, 0.8856, 0.1447], ["H", "2i", 0.1518, 0.5847, 0.7758], ["H", "2i", 0.1329, 0.134, 0.0112], ["H", "2i", 0.251, 0.4237, 0.731], ["H", "2i", 0.2263, 0.0627, 0.5863], ["H", "2i", 0.3231, 0.4868, 0.4226], ["H", "2i", 0.3117, 0.8764, 0.7546], ["H", "2i", 0.3275, 0.7582, 0.3251], ["O", "2i", 0.214, 0.5399, 0.3486], ["O", "2i", 0.4187, 0.3562, 0.527], ["N", "2i", 0.1079, 0.8766, 0.5983], ["N", "2i", 0.3272, 0.13, 0.5992], ["Br", "2i", 0.4665, 0.3286, 0.0208]], "relaxed_in": "r²SCAN+rVV10", "starting_structure": "a measured one from the Crystallography Open Database"}, "values": {"band_gap_eV": 3.91, "gap_type": "direct", "valence_top_at": "zone-boundary point k = (0.5, 0, 0)", "conduction_bottom_at": "zone-boundary point k = (0.5, 0, 0)", "least_direct_gap_eV": 3.91, "band_gap_with_spin_orbit_eV": 3.91}, "ground_state": {"method": "r²SCAN+rVV10", "program": "dft", "energy_above_hull_meV_per_atom": 278, "band_gap_eV": 3.17, "magnetic_order": "none"}, "notes_on_the_results": {"notes": ["The valence bands are as high at a point near k = (0.46, −0.19, 0.03), to within 0.01 eV.", "Spin–orbit coupling doesn't change the gap in r²SCAN on this structure, and so is taken not to change HSE06's.", "The remaining notes are on the crystal's structure and ground state.", "Its volume ends 7% smaller than in the measured structure from which it began. The calculation leaves out thermal and zero-point expansion."]}, "run_times": {"this_property": ["HSE06 single point with band energies (50 atoms, 12 k-points, bands at 5 k-points): 31 s on 16 vCPUs (AMD EPYC).", "r²SCAN single point, 2 runs (50 atoms): 6 s (20 k-points) and 16 s (84 k-points) on 16 vCPUs (AMD EPYC).", "r²SCAN single point with band energies, 3 runs (50 atoms, 20 k-points): from 9 s (bands at 45 k-points) to 20 s (bands at 82 k-points) on 16 vCPUs (AMD EPYC), summing to 40 s.", "r²SCAN+SOC single point with band energies (50 atoms, 20 k-points, with a search for the band edges over many further k-points): 26 s on 16 vCPUs (AMD EPYC).", "Together these used 32 vCPU-minutes.", "Of these, the runs added for a study of the band edges with spin–orbit coupling (methods run: r²SCAN, r²SCAN+SOC) used 23 vCPU-minutes.", "A calculation may also rest on runs that weren't added for it."]}}